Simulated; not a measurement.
{"formula": "MnOF2", "space_group": "P-1", "property": "effective masses", "method": {"name": "r²SCAN+U+rVV10 without spin–orbit coupling or phonons, as the bare bands' conductivity masses, averaged over each edge's carriers at 300 K", "program": "The DFT code and BoltzTraP2 26.3.1"}, "notes": ["The layers lie in the ab plane.", "A carrier's mass is the harmonic mean over directions.", "The distance to the next band is the least at one k-point, among the states within 0.1 eV of the edge.", "The moments are held in their order, which a real crystal may have lost at 300 K. Another order, even of nearly the same energy, can halve or double a heavy mass.", "Values are capped at 50 mₑ. A heavier mass is only rough, and the interpolation's noise can make it far too light.", "These masses can depend strongly on the U, and with the same U two codes differed by a quarter in one of our tests. Real carriers in such a crystal may hop as small polarons, which are left out.", "The remaining notes are on the crystal's structure and ground state.", "The crystal's structure is within 0.1 Å of space group C2/m.", "In our tests on five chlorides and bromides, the gap in r²SCAN with a U was up to 1.5 eV too narrow. We have tested no fluoride, whose gap may be several eV too narrow.", "r²SCAN+U+rVV10 can choose the wrong magnetic order, or give one to a crystal that really has none."], "caution": "Some of these results are doubtful; see the notes after them.", "values": {"electron_mass_mₑ": "over 50", "electron_masses_by_direction_mₑ": {"at 6° from b": "over 50", "at 11° from c": "over 50", "at 3° from the normal to the bc plane": "over 50"}, "electron_mass_within_layers_mₑ": "over 50", "electron_density_of_states_mass_mₑ": 30, "effective_density_of_conduction_states_at_300_K_per_cm3": 4.2e+21, "distance_to_the_next_conduction_band_of_its_spin_eV": 0.12, "hole_mass_mₑ": 38, "hole_masses_by_direction_mₑ": {"at 2° from b": 17, "at 3° from a": "over 50", "at 3° from the normal to the ab plane": "over 50"}, "hole_mass_within_layers_mₑ": 26, "hole_density_of_states_mass_mₑ": 20, "effective_density_of_valence_states_at_300_K_per_cm3": 2.2e+21, "distance_to_the_next_valence_band_of_its_spin_eV": 0.01}, "structure": {"cell": {"a": 3.316, "b": 5.737, "c": 6.996, "alpha": 105.88, "beta": 103.65, "gamma": 89.97}, "sites": [["Mn", "2i", 0.2625, 0.2578, 0.5225], ["O", "2i", 0.5172, 0.6083, 0.0392], ["F", "2i", -0.1745, 0.4817, 0.6502], ["F", "2i", 0.3166, 0.9489, 0.6357]], "relaxed_in": "r²SCAN+U+rVV10 (U = 1.7 eV on Mn)", "starting_structure": "a calculated one from the Alexandria database"}, "ground_state": {"method": "r²SCAN+U+rVV10", "program": "dft", "energy_above_hull_meV_per_atom": 165, "magnetic_order": "antiferromagnetic", "kind_of_order_is_decided_in_this_method": false}, "notes_on_the_results": {"notes": ["Electrons: 230 mₑ at 6° from b, 480 at 11° from c and 1300 at 3° from the normal to the bc plane, with a harmonic mean of 410. Within the layers the mass runs from 230 mₑ along b to 1200 along a, with a harmonic mean of 390. Their density-of-states mass, with all bands and valleys, is 30.5 mₑ. At the edge's own wavevector, the next band of its spin lies 0.20 eV higher. Among the states within 0.1 eV of the edge, that vertical distance falls to about 0.12 eV.", "Holes: 16.8 mₑ at 2° from b, 57 at 3° from a and 520 at 3° from the normal to the ab plane, with a harmonic mean of 38.1. Within the layers the mass runs from 16.8 mₑ along b to 57 along a, with a harmonic mean of 26.0, or 25.2 with the heavier counted as 50. Their density-of-states mass, with all bands and valleys, is 19.7 mₑ. At the edge's own wavevector, the next band of its spin lies 0.22 eV lower. Among the states within 0.1 eV of the edge, that vertical distance falls to about 0.01 eV.", "The gap of these bands, 2.18 eV, is well under HSE06's, 3.70, but HSE06 can overstate the gaps of such compounds, so either may be the nearer.", "The magnetic cell is twice as large as the crystal's primitive cell. That folds the bands, so the next band can be the same one, brought from another wavevector.", "The remaining notes are on the crystal's structure and ground state.", "The crystal's relaxation moved far from the starting structure.", "Started from a learned potential's guess instead, DFT relaxes the crystal into another form, with space group C2/m and 12.49 Å³ per atom, which is 37 meV per atom lower, and which the energy above the hull doesn't count.", "Another structure of this formula, one from the Materials Project in space group P2_1/c, lies 27 meV per atom below the crystal.", "The crystal holds O₂ or O₃ units that are hardly reduced. They gain from oxygen's fitted energy without having reacted, so it looks more stable than it is.", "The magnetic order is undecided, since the lowest states are too close to rank with confidence.", "The gap depends on the order: in r²SCAN+U+rVV10 and on the same k-points, another state, with a net moment of 4.0 μB per formula unit, has a gap that is 0.39 eV narrower."], "on_the_method": {"known_error": "We have no test on magnets or on bands as narrow as its electrons' and holes', whose masses depend strongly on the functional and the U, and whose real carriers often hop as small polarons."}}, "run_times": {"this_property": ["r²SCAN+U+rVV10 single point with band energies, 3 runs (16 atoms, 192 k-points, spin-polarised): from 84 s (bands at 320 k-points) to 2.1 min (bands at 123 k-points) on 16 vCPUs (Intel Xeon), summing to 5.1 min.", "r²SCAN+U+rVV10 single point with band energies (16 atoms, 192 k-points, bands at 54 k-points, spin-polarised): 50 s on 4 vCPUs (Intel Xeon).", "BoltzTraP2, band interpolation and Boltzmann transport (16 atoms, 12 bands, 137 irreducible k-points): 6 s on 4 vCPUs (AMD EPYC).", "Together these used 85 vCPU-minutes."]}}